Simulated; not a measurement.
{"title": "On fluorinated anatase TiO₂(101), with 10.3 F per nm², one Ti atom takes 2 I in exchange for the surface's halide", "sort": "ligand exchange", "process": "A model of a step in thermal atomic layer etching. Materials and reagents are varied systematically, so this pair needn't be a known or workable etch.", "surface": "fluorinated anatase TiO₂(101), with 10.3 F per nm². The reacting atom is one of the top Ti atoms, chosen for its bonds to F. It starts with 4 O and 2 F as neighbours, of which 1 F is terminal.", "notation": "Each energy is that of its equation's right side less the left, so it's negative where energy is released. What isn't in square brackets is a gas.", "series": [{"series": "On fluorides and fluorinated surfaces, a metal atom takes 2 I in exchange for the surface's halide", "what_changes": "the surface", "here": "fluorinated anatase TiO₂(101), with 10.3 F per nm²"}, {"series": "On fluorinated anatase TiO₂(101), with 10.3 F per nm², one Ti atom takes 2 of an anionic ligand in exchange for the surface's halide", "what_changes": "the ligand", "here": "I"}, {"series": "On fluorinated anatase TiO₂(101), with 10.3 F per nm², one Ti atom takes one I after another", "what_changes": "their number", "here": 2}], "method": {"slab": "The slab was cut from the bulk crystal, with 4 corrugated layers, of which the lowest is held. Some of the top layer's O were each exchanged for two F, at places that were sought with the learned potential PET-MAD and ranked in r²SCAN+rVV10. Its back has the same ending, which is held too. For this record DFT relaxed all but the 42 held atoms of the slab's 156 (Ti₄₈O₈₄F₂₄), in a periodic cell of 11.33 by 10.25 Å at 90° (1.16 nm²) that is 35 Å high.", "dft": "Plane-wave PAW DFT in our DFT code, with a cutoff of 570 eV (around which the plane waves fade out), a 2×2 mesh of k-points shifted from Γ by 0.5 and 0.5 of a step, Gaussian smearing of 0.02 eV and a dipole correction. Each gas is one molecule in a box, at the same cutoff. Structures were converged on r²SCAN+rVV10's own forces, to 0.03 eV/Å unless a doubt says otherwise, by our optimiser, in which a learned potential only chooses the next point. Each energy is then a single point with a search for lower electronic states, magnetic ones included. The values in HSE06-D3(BJ), rev-vdW-DF2, RPBE and ωB97M-V are such single points on r²SCAN+rVV10's structures, and not those methods' own minima or saddles. RPBE has no dispersion term, so can put a state that dispersion binds, as it does a large adsorbed molecule, far too high.", "search": "Each changed surface was searched with the potential PET-MAD-S 1.6, learned from r²SCAN without spin, with D3(BJ) added, in 144 to 576 relaxations from random starts, short hot dynamics, ligands placed anew and hops of anions. Only forms in which every ligand is whole and bonded to the reacting atom, and no other metal atom has moved by over 1.6 Å, were counted. Those counts include a deeper search, from new starts and with more moves of anions, for the surface with 2 I on its Ti atom and 2 F fewer and the surface without its Ti atom and 4 F. The vacancy was also searched without the limit on moves, which found nothing over 0.1 eV below the given form. More starts were then made from these states' forms and their relatives' (with other ligands, or more or fewer, on this slab or a like one), and most were first relaxed and ranked with a second learned potential. Such a start led DFT to the given form of [the surface without its Ti atom and 4 F]. This record's counts and times leave out that ranking, and the starts that weren't kept. Molecules' shapes and spins were searched with the learned potential OrbMol-v2. DFT relaxed the lowest one or few of each, and its own lowest is given. A lower form may exist."}, "known_errors": ["This sort missed our check against the temperatures at which chlorosilanes and TiCl₄ begin to etch fluoride powders, which tests only an order. Over 17 cases, the energy of an atom's whole removal from one flat face in r²SCAN+rVV10 put 28 of 38 like pairs (74%) in the measured order, where the mark was 75% and chance gives 50%. Those cases rest on seven slabs, and no other ligand or sort of surface was tested.", "A search with twice the effort and another seed led DFT to a form of one of the changed surfaces over 0.1 eV lower in 11 of 46 repeated cases (by up to 1.33 eV). Those repeats were made without any deeper search. On halides, slabs with 1.5 to 2.1 times the atoms changed 12 cases' energies by 0.076 eV on average (2.1% of their mean size), and by at most 0.22. VASP, on the same structures and where it found the same total moments, changed 26 cases' energies by 0.035 eV on average (1.3% of their mean size), and by at most 0.18. A finer k-mesh changed 24 cases' energies by 0.007 eV on average (0.2% of their mean size), and by at most 0.08.", "With two or more ligands on the atom, one search alone can miss a far lower form. ", "Molecules and crystals passed our check of the changes between like cases, against measured or tabulated enthalpies, which include the vibrations that these energies lack. r²SCAN+rVV10's mean errors, with their shares of the enthalpies' mean size, were 0.17 eV (5%) for 19 sublimations of halides, 0.10 eV (9%) for 13 gaseous dimers and adducts, 0.31 eV (33%) for 9 gas reactions that each exchange two to four F for Cl (half of it from InF₃ alone) and 0.33 eV (35%) for 4 reactions that form gaseous acetylacetonates. In the first two groups its values mostly lie above the enthalpies. On r²SCAN+rVV10's structures the four shares were 4, 8, 50 and 52% in HSE06-D3(BJ); 11, 10, 39 and 46% in rev-vdW-DF2; 43, 42, 41 and 53% in RPBE; 4, 5, 35 and 24% in ωB97M-V.", "Energies are electronic ones, extrapolated to no smearing, with no zero-point, thermal or entropy terms and no spin–orbit coupling. They hold for this slab and coverage, and the slab's size wasn't varied for this case.", "These are differences between minima. No barrier was calculated, nor any decomposition of the ligands, and each gas is the one written molecule, though some would condense or form larger ones."], "values": [{"quantity": "energy to take up the last ligand from its acid", "definition": "[the surface with 1 I on its Ti atom and 1 F fewer] + HI → [the surface with 2 I on its Ti atom and 2 F fewer] + HF", "eV": {"r²SCAN+rVV10": 0.68, "HSE06-D3(BJ)": 0.34, "rev-vdW-DF2": 0.65, "RPBE": 1.03}, "agreement": "The 3 methods with dispersion agree on the sign, and span 0.34 eV, or 50% of r²SCAN+rVV10's value. RPBE, without dispersion, has the same sign as r²SCAN+rVV10."}, {"quantity": "energy for the atom to leave with its ligands", "definition": "[the surface with 2 I on its Ti atom and 2 F fewer] → [the surface without its Ti atom and 4 F] + TiF₂I₂", "eV": {"r²SCAN+rVV10": 3.25, "HSE06-D3(BJ)": 3.69, "rev-vdW-DF2": 2.63, "RPBE": 0.38}, "agreement": "The 3 methods with dispersion agree on the sign, and span 1.06 eV, or 33% of r²SCAN+rVV10's value. RPBE, without dispersion, has the same sign as r²SCAN+rVV10."}, {"quantity": "energy for the atom to leave as its plain halide", "definition": "[the starting surface] → [the surface without its Ti atom and 4 F] + TiF₄", "eV": {"r²SCAN+rVV10": 3.5, "HSE06-D3(BJ)": 3.53, "rev-vdW-DF2": 2.78, "RPBE": 1.11, "ωB97M-V": 3.47}, "agreement": "The 4 methods with dispersion agree on the sign, and span 0.75 eV, or 21% of r²SCAN+rVV10's value. RPBE, without dispersion, has the same sign as r²SCAN+rVV10."}, {"quantity": "energy of the whole removal from this site", "definition": "[the starting surface] + 2 HI → [the surface without its Ti atom and 4 F] + TiF₂I₂ + 2 HF", "eV": {"r²SCAN+rVV10": 4.14, "HSE06-D3(BJ)": 4.02, "rev-vdW-DF2": 3.45, "RPBE": 1.8, "ωB97M-V": 4.28}, "agreement": "The 4 methods with dispersion agree on the sign, and span 0.83 eV, or 20% of r²SCAN+rVV10's value. RPBE, without dispersion, has the same sign as r²SCAN+rVV10."}, {"quantity": "energy to take up the last ligand from another reagent", "definition": "[the surface with 1 I on its Ti atom and 1 F fewer] + SiI₄ → [the surface with 2 I on its Ti atom and 2 F fewer] + SiFI₃", "eV": {"r²SCAN+rVV10": 0.11, "HSE06-D3(BJ)": -0.04, "rev-vdW-DF2": 0.15, "RPBE": 0.55}, "agreement": "The 3 methods with dispersion disagree on the sign, and span 0.19 eV, or 173% of r²SCAN+rVV10's value. RPBE, without dispersion, has the same sign as r²SCAN+rVV10."}, {"quantity": "energy of the whole removal from this site by that reagent", "definition": "[the starting surface] + 2 SiI₄ → [the surface without its Ti atom and 4 F] + TiF₂I₂ + 2 SiFI₃", "eV": {"r²SCAN+rVV10": 2.99, "HSE06-D3(BJ)": 3.27, "rev-vdW-DF2": 2.45, "RPBE": 0.83, "ωB97M-V": 3.13}, "agreement": "The 4 methods with dispersion agree on the sign, and span 0.82 eV, or 27% of r²SCAN+rVV10's value. RPBE, without dispersion, has the same sign as r²SCAN+rVV10."}], "notes": ["In the search for the surface with 2 I on its Ti atom and 2 F fewer, the learned potential met a form 0.59 eV below its own lowest, in which a ligand was no longer bonded to the reacting atom, and which DFT didn't calculate. That form was passed over, so the state may be metastable.", "Around the vacancy, 1 of the surface's own O has changed site. That state's energy includes this, on which the methods can differ much."], "states": {"about": "All of these are r²SCAN+rVV10's, unless a key names another method. An atom's number is its place in the cell, and a bonded neighbour is any atom within about 1.3 times the sum of the covalent radii. A slab's gap and edges are those of the whole thin slab at its k-points, surface states and underside included, so they aren't the material's own. Those points omit Γ, so they can overstate even the slab's gap, and serve only to compare states. Where a molecule has no bound empty level, its LUMO is a state of its box. The dipole is the whole cell's, and is positive where its positive end is on top. Numbers differ from state to state. Positions are those of the reacting atom, its ligands and their bonded neighbours, or of the atoms around a vacancy, with the vacuum along +z.", "each": [{"state": "the starting surface", "formula": "Ti₄₈O₈₄F₂₄", "bonded_neighbours_Å": {"Ti144": "F156 1.75, F150 1.99, O138 1.93, O137 1.93, O131 1.97, O118 2.07"}, "bonds_that_tie_it_to_the_surface_Å": {"Ti144": [1.93, 1.93, 1.97, 1.99, 2.07]}, "bader_charges_e": {"Ti144": 2.42}, "gap_eV": {"r²SCAN+rVV10": 2.98, "HSE06-D3(BJ)": 4.13}, "band_edges_from_the_vacuum_eV": {"r²SCAN+rVV10": {"highest_filled": -9.61, "lowest_empty": -6.63}, "HSE06-D3(BJ)": {"highest_filled": -10.48, "lowest_empty": -6.35}}, "dipole_e_Å": -0.02, "positions_Å": "O118 7.54 7.32 17.61; O131 7.54 4.38 18.50; O137 9.43 5.88 19.04; O138 5.65 5.88 19.03; Ti144 7.54 6.17 19.33; F150 7.54 8.07 19.91; F156 7.54 5.75 21.02"}, {"state": "the surface with 1 I on its Ti atom and 1 F fewer", "formula": "Ti₄₈O₈₄IF₂₃", "other_starts_relaxed_by_dft_lie_higher_by_eV": [0.37], "bonded_neighbours_Å": {"Ti144": "O138 1.93, O137 1.93, O131 1.97, O118 2.08, F150 2.00, I156 2.57"}, "bonds_that_tie_it_to_the_surface_Å": {"Ti144": [1.93, 1.93, 1.97, 2.0, 2.08]}, "ligands'_bonds_to_metal_atoms_Å": ["I: I156–Ti144 2.57"], "rise_from_its_starting_place_Å": 0.02, "bader_charges_e": {"Ti144": 2.23, "I156": -0.3}, "gap_eV": {"r²SCAN+rVV10": 1.45, "HSE06-D3(BJ)": 2.13}, "dipole_e_Å": 0.15}, {"state": "the surface with 2 I on its Ti atom and 2 F fewer", "formula": "Ti₄₈O₈₄I₂F₂₂", "bonded_neighbours_Å": {"Ti144": "O137 1.93, O138 1.93, O131 1.97, O118 2.19, I155 2.61, I156 2.73"}, "bonds_that_tie_it_to_the_surface_Å": {"Ti144": [1.93, 1.93, 1.97, 2.19]}, "ligands'_bonds_to_metal_atoms_Å": ["I: I155–Ti144 2.61", "I: I156–Ti124 2.81, I156–Ti144 2.73"], "rise_from_its_starting_place_Å": 0.16, "bader_charges_e": {"Ti144": 2.12, "I155": -0.3, "I156": -0.4, "sum over the ligands": -0.71}, "gap_eV": {"r²SCAN+rVV10": 1.06, "HSE06-D3(BJ)": 1.73}, "band_edges_from_the_vacuum_eV": {"r²SCAN+rVV10": {"highest_filled": -7.3, "lowest_empty": -6.25}, "HSE06-D3(BJ)": {"highest_filled": -7.69, "lowest_empty": -5.96}}, "dipole_e_Å": 0.23, "positions_Å": "O118 7.54 7.37 17.76; Ti124 7.54 9.19 18.30; O131 7.54 4.33 18.45; O137 9.42 5.85 19.08; O138 5.67 5.85 19.08; Ti144 7.54 6.01 19.48; I155 7.54 4.78 21.78; I156 7.54 8.31 20.96"}, {"state": "HI", "formula": "HI", "bonded_neighbours_Å": {"H1": "I2 1.61"}, "bader_charges_e": {"H1": -0.06, "I2": 0.06}}, {"state": "HF", "formula": "HF", "bonded_neighbours_Å": {"H1": "F2 0.92"}, "bader_charges_e": {"H1": 0.72, "F2": -0.72}}, {"state": "the surface without its Ti atom and 4 F", "formula": "Ti₄₇O₈₄F₂₀", "other_starts_relaxed_by_dft_lie_higher_by_eV": [0.09, 0.11, 0.27], "bonded_neighbours_Å": {"F151": "Ti123 1.98, Ti141 2.00", "O138": "Ti121 1.79, Ti140 1.85", "O118": "Ti124 1.79, Ti108 1.86", "O131": "Ti123 1.77, Ti121 1.84", "Ti123": "O131 1.77, O111 1.88, O115 1.97, O130 2.08, F151 1.98, F147 1.98", "Ti124": "O114 1.78, O118 1.79, O129 1.93, O127 1.93, O135 2.14", "Ti140": "O120 1.80, O137 1.84, O138 1.85, O134 1.94, O128 2.07", "Ti141": "F148 1.76, F151 2.00, F144 2.04, O134 1.86, O130 1.89, O117 2.06"}, "gap_eV": {"r²SCAN+rVV10": 2.94, "HSE06-D3(BJ)": 4.1}, "dipole_e_Å": 0.5, "positions_Å": "O118 18.85 7.41 17.59; Ti123 9.31 3.95 18.30; Ti124 18.87 9.12 18.12; O131 7.54 3.99 18.49; O138 16.89 5.73 19.19; Ti140 15.12 6.24 19.05; Ti141 11.41 6.06 19.31; F151 9.44 5.80 19.01"}, {"state": "TiF₂I₂", "formula": "TiI₂F₂", "bonded_neighbours_Å": {"Ti1": "F3 1.74, F2 1.74, I4 2.55, I5 2.55"}, "bader_charges_e": {"Ti1": 2.06, "F2": -0.6, "F3": -0.6, "I4": -0.43, "I5": -0.43}, "homo_lumo_gap_eV": {"r²SCAN+rVV10": 2.93, "HSE06-D3(BJ)": 3.69}, "positions_Å": "Ti1 8.51 8.13 8.02; F2 8.63 8.83 9.61; F3 9.11 6.50 8.05; I4 9.91 9.51 6.39; I5 6.07 8.12 7.28"}, {"state": "TiF₄", "formula": "TiF₄", "bonded_neighbours_Å": {"Ti1": "F4 1.75, F5 1.75, F3 1.75, F2 1.75"}, "bader_charges_e": {"Ti1": 2.42, "F5": -0.61}}, {"state": "SiI₄", "formula": "SiI₄", "bonded_neighbours_Å": {"Si1": "I5 2.44, I3 2.44, I2 2.44, I4 2.44"}, "bader_charges_e": {"Si1": 2.04, "I5": -0.51}}, {"state": "SiFI₃", "formula": "SiI₃F", "bonded_neighbours_Å": {"Si1": "F2 1.58, I5 2.42, I3 2.42, I4 2.42"}, "bader_charges_e": {"Si1": 2.5, "F2": -0.87, "I5": -0.54}}]}, "run_times": ["r²SCAN+rVV10 relaxation in our DFT code, with the learned potential PET-MAD choosing the steps, 12 runs (151 to 156 atoms): 128 to 1,436 s each on 16 vCPUs (AMD EPYC, AMD EPYC 9755, Intel Xeon).", "r²SCAN+rVV10 single point in our DFT code, with a search for lower electronic states, 12 runs (151 to 156 atoms): 358 to 1,480 s each on 16 vCPUs (AMD EPYC, AMD EPYC 9755, Intel Xeon, Intel Xeon Platinum 8488C).", "search for low forms with the learned potential PET-MAD and D3(BJ), 7 runs (151 to 156 atoms): 1,453 to 5,389 s each on 16 vCPUs (AMD EPYC, Intel Xeon).", "search for low forms with the learned potential PET-MAD and D3(BJ) (156 atoms): 3,564 s on 32 vCPUs (AMD EPYC).", "rev-vdW-DF2 single point in our DFT code, with a search for lower electronic states, 5 runs (151 to 156 atoms): 239 to 744 s each on 16 vCPUs (AMD EPYC, AMD EPYC 9755, Intel Xeon).", "RPBE single point in our DFT code, with a search for lower electronic states, 5 runs (151 to 156 atoms): 280 to 694 s each on 16 vCPUs (AMD EPYC, AMD EPYC 9755, Intel Xeon).", "HSE06-D3(BJ) single point in our DFT code, with a search for lower electronic states (156 atoms): 48 s on one H200.", "ωB97M-V single point in our DFT code, with a search for lower electronic states (156 atoms): 125 s on one H200.", "HSE06-D3(BJ) single point in our DFT code, with a search for lower electronic states, 4 runs (151 to 156 atoms): 55 to 59 s each on one H100.", "ωB97M-V single point in our DFT code, with a search for lower electronic states, 3 runs (151 to 156 atoms): 136 to 173 s each on one H100.", "search for a molecule's low forms with the learned potential OrbMol-v2, 6 runs (2 to 5 atoms): 9 to 16 s each on 8 vCPUs (AMD EPYC, Intel Xeon).", "r²SCAN+rVV10 relaxation of a molecule in our DFT code, with the learned potential OrbMol-v2 choosing the steps, 6 runs (2 to 5 atoms): 12 to 45 s each on 16 vCPUs (AMD EPYC, Intel Xeon).", "r²SCAN+rVV10 single point of a molecule in our DFT code, with a search for lower electronic states, 6 runs (2 to 5 atoms): 32 to 70 s each on 8 vCPUs (AMD EPYC).", "rev-vdW-DF2 single point of a molecule in our DFT code, with a search for lower electronic states, 6 runs (2 to 5 atoms): 18 to 36 s each on 8 vCPUs (AMD EPYC).", "RPBE single point of a molecule in our DFT code, with a search for lower electronic states, 6 runs (2 to 5 atoms): 9 to 26 s each on 8 vCPUs (AMD EPYC, Intel Xeon).", "HSE06-D3(BJ) single point of a molecule in our DFT code, with a search for lower electronic states, 2 runs (2 atoms): 19 to 23 s each on 8 vCPUs (AMD EPYC).", "ωB97M-V single point of a molecule in our DFT code, with a search for lower electronic states, 2 runs (2 atoms): 66 to 90 s each on 8 vCPUs (AMD EPYC).", "HSE06-D3(BJ) single point of a molecule in our DFT code, with a search for lower electronic states (5 atoms): 10 s on one H100.", "ωB97M-V single point of a molecule in our DFT code, with a search for lower electronic states (5 atoms): 16 s on one H100.", "HSE06-D3(BJ) single point of a molecule in our DFT code, with a search for lower electronic states, 3 runs (5 atoms): 11 to 17 s each on one H200.", "ωB97M-V single point of a molecule in our DFT code, with a search for lower electronic states, 3 runs (5 atoms): 10 to 20 s each on one H200."]}